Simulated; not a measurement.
{"formula": "NiGa5", "space_group": "I4/mcm", "property": "vacancy", "of": {"defect": "Ga vacancy", "site": ["Ga", "4c", 0, 0, 0], "charge": 0}, "method": {"name": "r²SCAN supercell, relaxed in a fixed cell", "program": "dft", "known_error": "In 25 pure metals the vacancy's energy was 0.3 eV from the measured one on average and up to 1.1 eV off; no alloy or metallic compound was checked, and of magnetic compounds only two oxides, whose O vacancies were 0.3 and 0.9 eV too high."}, "notes": ["It is in a supercell of 60 atoms that repeats every 9.6 Å.", "An element's sites are numbered in the order in which the structure lists them."], "caution": "Some of these results are doubtful; see the notes after them.", "structure": {"cell": {"a": 6.276, "c": 9.604}, "sites": [["Ni", "4a", 0, 0, 0.25], ["Ga", "4c", 0, 0, 0], ["Ga", "16l", 0.1505, 0.6505, 0.1431]], "relaxed_in": "r²SCAN", "starting_structure": "a calculated one from the Materials Project"}, "values": {"formation_energy_with_its_atom_put_in_its_element_eV": 0.42, "the_same_with_no_atom_moved_eV": 0.96, "element_as": "α-Ga (space group Cmce)", "change_of_net_moment_muB": 0.0}, "ground_state": {"method": "r²SCAN", "program": "dft", "energy_above_hull_meV_per_atom": 35, "magnetic_order": "none"}, "notes_on_the_results": {"notes": ["Of the sites that DFT relaxed, the cheapest is Ga1. The energy with no atom moved is rough, since it adds the gain by relaxing as found on the relaxation's coarser k-points.", "Relaxing moves the nearest atoms: 2 Ni by 0.08 Å outwards; 8 Ga by 0.20 Å inwards.", "The final run's finer k-points lowered the vacancy's energy by 0.24 eV, which is included. A learned potential (PET-OMat) gave DFT its first guesses, and found no other low minimum by pushing the atoms around this vacancy. Also relaxed: Ga2, 0.10 eV higher (its largest move is Ga's 0.41 Å).", "The crystal lies above a mixture that has elemental Ga, so Ga's chemical potential in it may be above the element's, which would raise the energy by as much."]}, "run_times": {"this_property": ["The learned potential PET-OMat, relaxations of a supercell with a vacancy (59 atoms, 2 defect positions): 63 s on 16 vCPUs (AMD EPYC).", "r²SCAN relaxation in a fixed cell, 5 runs (3×3×3 k-mesh): from 19 s (59 atoms, 3 steps) to 2.8 min (59 atoms, 9 steps) on 16 vCPUs (AMD EPYC), summing to 7.0 min.", "r²SCAN single point, 13 runs: from 16 s (59 atoms, 3×3×3 k-mesh) to 5.4 min (59 atoms, 160 k-points) on 16 vCPUs (AMD EPYC), summing to 21 min.", "r²SCAN single point (12 atoms, 135 k-points): 9 s on 4 vCPUs (AMD EPYC).", "Together these used 7.8 vCPU-hours.", "Its runs, timed or not, include those on the perfect crystal, but not any shared ones behind its element's energy."]}}